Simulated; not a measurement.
{"formula": "Ta2Ru3Sn2", "space_group": "R3m", "property": "Seebeck coefficient against doping and temperature", "of": {"carriers": "holes"}, "method": {"name": "Boltzmann equation at a constant relaxation time, on r²SCAN's bands with spin–orbit coupling", "program": "The DFT code and BoltzTraP2 26.3.1", "known_error": "In our tests on 18 doped crystals with gaps under 1 eV in r²SCAN, it missed 76 measured coefficients by 24 μV/K in the median, and nine in ten by under 100."}, "notes": ["BoltzTraP2 interpolated the bands from 229 k-points that symmetry leaves distinct, and misses further points near the edges by about 2 meV.", "In an intermetallic compound of a transition metal, HSE06 can make the gap far too wide.", "The undoped values hang on the gap, and the coefficient above all on the assumption that electrons and holes have the same relaxation time. At 300 K they hold only for a perfect crystal, since a real one's defects can outnumber so few carriers.", "Each mass is that of one parabolic band with as many holes and the same conductivity or Seebeck coefficient. Those are of the holes alone, and count the undoped crystal's own among them.", "The values without an axis are for grains of all orientations side by side.", "While one sign of carrier conducts, the coefficient depends on how the relaxation time changes with energy, and not on its length. The second set of values has scattering in proportion to the density of states, which in doped crystals missed measurements by more, nearly always falling short, and sometimes had the wrong sign.", "The highest power factor is sought among the dopings of 10¹⁷ to 10²¹ per cm³ that give the coefficient the carriers' own sign, and leave the Fermi level within 0.5 eV of the gap.", "Doping only moves the Fermi level in the static crystal's bands, which is crude at 10²¹ per cm³. Phonon drag and polarons are left out, and whether the crystal can be so doped or so heated isn't calculated.", "The remaining notes are on the crystal's structure and ground state.", "In an intermetallic compound, boride, carbide or silicide of a transition metal, the gap in r²SCAN can be too wide as well as too narrow."], "caution": "Some of these results are doubtful; see the notes after them.", "values": {"net_doping_per_cm3": [1e+18, 1e+19, 1e+20, 1e+21], "seebeck_coefficient_microvolt_per_K": {"300 K": [511, 322, 171, 51], "600 K": [172, 433, 258, 94], "900 K": [6, 187, 300, 130]}, "seebeck_coefficient_with_scattering_by_density_of_states_microvolt_per_K": {"300 K": [399, 209, 84, 34], "600 K": [-59, 318, 173, 60], "900 K": [-149, -10, 215, 81]}, "seebeck_coefficient_by_axis_microvolt_per_K": {"a": {"300 K": [546, 355, 193, 53], "600 K": [218, 455, 274, 97], "900 K": [61, 234, 311, 132]}, "c": {"300 K": [473, 282, 133, 42], "600 K": [89, 388, 222, 82], "900 K": [-98, 84, 269, 122]}}, "conductivity_over_relaxation_time_1e18_per_ohm_m_s": {"300 K": [0.038, 0.38, 3.7, 36], "600 K": [0.083, 0.38, 3.7, 35], "900 K": [0.68, 0.75, 3.5, 32]}, "conductivity_over_relaxation_time_by_axis_1e18_per_ohm_m_s": {"a": {"300 K": [0.03, 0.31, 3.5, 42], "600 K": [0.081, 0.38, 3.9, 40], "900 K": [0.67, 0.77, 3.9, 37]}, "c": {"300 K": [0.054, 0.52, 4.0, 24], "600 K": [0.089, 0.37, 3.3, 23], "900 K": [0.7, 0.7, 2.8, 22]}}, "undoped_seebeck_coefficient_microvolt_per_K": {"300 K": -313, "600 K": -127, "900 K": -16}, "undoped_seebeck_coefficient_with_scattering_by_density_of_states_microvolt_per_K": {"300 K": -407, "600 K": -277, "900 K": -162}, "undoped_seebeck_coefficient_by_axis_microvolt_per_K": {"a": {"300 K": -363, "600 K": -86, "900 K": 38}, "c": {"300 K": -243, "600 K": -196, "900 K": -117}}, "undoped_conductivity_over_relaxation_time_1e18_per_ohm_m_s": {"300 K": 0.00031, "600 K": 0.083, "900 K": 0.68}, "undoped_conductivity_over_relaxation_time_by_axis_1e18_per_ohm_m_s": {"a": {"300 K": 0.00027, "600 K": 0.078, "900 K": 0.67}, "c": {"300 K": 0.00039, "600 K": 0.093, "900 K": 0.71}}, "undoped_carriers_of_each_sign_per_cm3": {"300 K": 2600000000000000.0, "600 K": 8.1e+17, "900 K": 8.7e+18}, "fermi_level_below_the_valence_band_top_eV": {"300 K": [-0.08, -0.02, 0.07, 0.24], "600 K": [-0.21, -0.11, 0.02, 0.22], "900 K": [-0.24, -0.2, -0.04, 0.2]}, "conductivity_mass_in_electron_masses": {"300 K": [0.74, 0.74, 0.76, 0.77], "600 K": [0.76, 0.76, 0.77, 0.81], "900 K": [0.8, 0.8, 0.81, 0.88]}, "seebeck_mass_in_electron_masses": {"300 K": [1.1, 1.2, 1.6, 1.7], "600 K": [1.6, 1.6, 1.7, 1.7], "900 K": [1.7, 1.7, 1.7, 1.7]}, "highest_power_factor_over_relaxation_time_1e10_W_per_m_K2_s": {"300 K": 14, "600 K": 35, "900 K": 56}, "doping_at_that_power_factor_per_cm3": {"300 K": 3e+20, "600 K": 5e+20, "900 K": 7e+20}, "seebeck_coefficient_at_that_power_factor_microvolt_per_K": {"300 K": 106, "600 K": 145, "900 K": 157}, "gap_of_these_bands_eV": 0.46}, "structure": {"cell": {"a": 4.431, "c": 21.524}, "sites": [["Ta", "3a", 0, 0, 0], ["Ta", "3a", 0, 0, 0.4939], ["Ru", "3a", 0, 0, 0.1239], ["Ru", "3a", 0, 0, 0.6198], ["Ru", "3a", 0, 0, 0.8724], ["Sn", "3a", 0, 0, 0.254], ["Sn", "3a", 0, 0, 0.743]], "relaxed_in": "r²SCAN", "starting_structure": "a calculated one from the Open Quantum Materials Database"}, "ground_state": {"method": "r²SCAN", "program": "dft", "energy_above_hull_meV_per_atom": 0, "magnetic_order": "none"}, "notes_on_the_results": {"notes": ["The undoped crystal's own electrons and holes change the coefficient by 10 μV/K or more up to 10¹⁹ per cm³ at 600 K and up to 10¹⁹ at 900 K, and the second set's often at heavier doping and lower temperature too. Those values hang on the gap, and on giving electrons and holes the same relaxation time. HSE06 gives these bands a gap of 0.84 eV.", "The bands have a gap of 0.46 eV, against a gap of 0.49 eV without spin–orbit coupling.", "Within 0.3 eV of their top, the valence bands have maxima at Γ (one valley) and at Γ (one valley, shared by 3 bands of one spin, 0.08 eV lower). Where the coupling parts the spins, a valley that is named for a point may lie beside it."]}, "run_times": {"this_property": ["r²SCAN+SOC single point with band energies, 3 runs (7 atoms, 196 k-points): from 16 s (bands at 42 k-points) to 23 s (bands at 118 k-points) on 16 vCPUs (AMD EPYC), summing to 62 s.", "BoltzTraP2, band interpolation and Boltzmann transport (7 atoms, 18 bands, 229 irreducible k-points): 8 s on 4 vCPUs (Intel Xeon).", "BoltzTraP2, band interpolation and search for valleys (7 atoms, 18 bands, 229 irreducible k-points): 4 s on 4 vCPUs (AMD EPYC).", "Together these used 17 vCPU-minutes."]}}